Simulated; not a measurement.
{"title": "Electromigration barriers: the Al adatom on Al2La(331)", "crystal": {"formula": "Al2La", "structure": "C15", "space group": "Fd-3m (227)", "r²SCAN conventional cell's edges in Å, and its angles": [8.134, 8.134, 8.134, 90.0, 90.0, 90.0]}, "face": "An ideal cut, bare and relaxed, with no search for a reconstruction or segregation. It has La outermost. Of this plane's 4 ideal cuts it's the lowest in r²SCAN, at the exact composition. Of the 5 densest lattice planes that were compared, this has the lowest r²SCAN surface energy, as the mean of a cut's two sides. Those cuts are all between whole layers. A face with only part of its top layer wasn't among them, and can be lower.", "method": "Plane-wave PAW DFT, in a periodic slab of 102 atoms, 9.9 Å thick, with its lowest layers held, about 15 Å of vacuum and a dipole correction, at the perfect crystal's lattice at 0 K, with no spin–orbit coupling or zero-point energy. The learned potential PET-MAD proposed the starting structures, and gives none of the values. Structures and vibrations are r²SCAN's, without spin, with 0.25 eV of Gaussian smearing and k-points about 0.21 Å⁻¹ apart. Energies are single points on an interpolated mesh that is twice as fine, extrapolated from 0.15 eV of smearing to none, each with a search for lower electronic and magnetic states at 0.36 Å⁻¹. PBEsol and RPBE take those structures, scaled to their own volumes of the crystal. The smooth cutoff's middle is 360 eV in r²SCAN and 360 eV in the others.", "lab_check": "This method missed its lab check. The main method differed from 11 measured barriers of a metal's own adatom, on faces of Al, Cu, Ir, Rh and W, by 22% on average (9 too high), and gave no value for 1 more. Our limit for passing is 20%. Vacancies, formation energies and compounds' faces are unchecked.", "our_tests": "In r²SCAN, on pure metals, larger slabs moved 47 defects' easiest barriers on average by 5% of their mean size (0.29 eV at most, and 8 by over 10%), their formation energies by 10% (0.22 eV, and 22), and 39 activation energies by 4% (0.28 eV, and 7). Denser k-points moved barriers and activation energies by under 1% on average, and δD's prefactor by up to twofold. Compounds' faces weren't tested so. A search can miss a lower form or route. ", "about": "As this defect travels it carries 1 Al atom with it. A migration barrier is the highest saddle of the lowest route found on which the defect advances without end, over the lowest form that has the same atoms, which needn't lie on that route. How much it carries depends on its number too, so the activation energy adds its formation energy, with atoms taken from or given to the bulk. That is an effective energy at 300 °C, with the chemical potentials that the bulk's single defects set at the exact composition. δD is its number per area in equilibrium, with its vibrations' entropy, times its diffusion coefficient and an atom's volume, on a terrace with no steps or thermal expansion. Neither δD nor the activation energy is given where it forms for under 0.15 eV in this slab, since a face with so cheap a defect wouldn't stay as it was cut. Rates are from classical harmonic transition-state theory, with the forms in equilibrium with each other, and are poor for barriers under about 0.15 eV. All methods use r²SCAN's vibrations of all the free atoms, in which any mode under 0.6 THz counts as that, but for a saddle's unstable one. Diffusion is that of a walk on the listed hops. A hop with no prefactor of its own takes that of r²SCAN's limiting one, and a form with no vibrations of its own takes the entropy of r²SCAN's lowest. The walk's count of parallel paths can be threefold off. The temperatures stand for a working chip, an accelerated test and the hottest step in making its wiring, at zero pressure. The current's force isn't calculated here. Lengths are in Å, volumes in Å³, charges in e and moments in μB. Bader charges are rough, and are left out where the program found their basins unstable.", "search": {"about": "The potential tried the extra atom's hops, alone and in exchange with a neighbour. The defect could have at most two further misplaced atoms or empty sites, within about 5 Å, and no deeper than 1.6 Å. That width left out its displaced neighbours. It sought no saddle over 7 eV. r²SCAN screened the likely hops by single points, and refined the lowest routes by climbing-image elastic bands.", "on the potential": {"forms": 8, "elastic bands": 121}, "in r²SCAN": {"single points": 18, "relaxations": 9, "elastic bands": 9}}, "effective formation energy of its lowest form, eV": {"r²SCAN": -0.1, "PBEsol": -0.2, "RPBE": -0.07, "spread": "0.13 eV, or 108% of their mean size"}, "supercell": [[8.6276, 12.5356, 0.0], [-8.6276, 12.5356, 0.0], [0.0, 0.0, 25.0]], "top layers of the clean face, in r²SCAN": {"Al": {"mean Bader charge": -0.64}, "La": {"mean Bader charge": 1.17}}, "forms, with energies over each method's lowest": [{"form": 1, "energy, eV": {"r²SCAN": 0.0, "PBEsol": 0.0, "RPBE": 0.0}, "in r²SCAN": {"parts": [{"part": "Al adatom", "height over the top": -0.29, "straight beneath": "no atom", "neighbours": {"Al": "3 at 2.73, 2 at 3.18", "La": "3 at 3.25"}, "Bader charge": -0.53}], "structure": {"elements, in order": "Al33La12Al37La21", "positions": [[1.438, 22.1022, 6.5], [-4.3138, 9.5666, 6.5], [2.8759, 15.8344, 6.5], [0.0, 19.793, 7.4331], [-1.4379, 17.4838, 8.3661], [1.438, 17.4838, 8.3661], [-5.7517, 11.216, 8.3661], [2.8759, 15.1747, 9.2992], [1.438, 12.8655, 10.2322], [-1.4379, 12.8655, 10.2322], [0.0, 19.1333, 10.2322], [4.3138, 9.5666, 6.5], [-1.438, 22.1022, 6.5], [-2.8759, 15.8344, 6.5], [2.8759, 7.2574, 7.4331], [1.4379, 4.9482, 8.3661], [-4.3138, 17.4838, 8.3661], [5.7517, 11.216, 8.3661], [-2.8759, 15.1747, 9.2992], [-4.3138, 12.8655, 10.2322], [-7.1897, 12.8655, 10.2322], [2.8759, 6.5977, 10.2322], [-1.4379, 9.5666, 6.5], [1.4379, 9.5666, 6.5], [0.0, 3.2988, 6.5], [-2.8759, 7.2574, 7.4331], [4.3138, 17.4838, 8.3661], [-1.4379, 4.9482, 8.3661], [0.0, 11.216, 8.3661], [0.0, 2.6391, 9.2992], [7.1897, 12.8655, 10.2322], [4.3138, 12.8655, 10.2322], [-2.8759, 6.5977, 10.2322], [-2.8759, 12.5356, 7.1998], [0.0, 14.5149, 7.6663], [2.8759, 20.4528, 9.0659], [0.0, 22.4321, 9.5324], [0.0, 0.0, 7.1998], [-5.7517, 14.5149, 7.6663], [-2.8759, 20.4528, 9.0659], [2.8759, 9.8965, 9.5324], [2.8759, 12.5356, 7.1998], [5.7517, 14.5149, 7.6663], [0.0, 7.9172, 9.0659], [-2.8759, 9.8965, 9.5324], [-5.7513, 10.5541, 11.1871], [1.4494, 20.7987, 12.1844], [-4.3262, 8.2502, 12.1937], [2.8646, 14.5485, 12.0684], [-0.0089, 18.5252, 13.0523], [-1.4369, 16.2185, 13.8431], [1.3958, 16.2125, 13.9698], [-5.7522, 9.9487, 14.0562], [2.8577, 13.913, 14.8331], [-4.3222, 11.6914, 15.7247], [-7.1934, 11.7248, 15.7306], [-0.1276, 17.8259, 15.7281], [5.7517, 10.5707, 11.1756], [4.3173, 8.2799, 12.1622], [-1.441, 20.8152, 12.1618], [-2.8763, 14.5439, 12.0471], [2.8861, 5.9899, 13.053], [1.481, 3.6771, 13.9704], [-4.3149, 16.2188, 13.8413], [5.7517, 10.0103, 14.0272], [-2.8765, 13.8935, 14.8766], [7.1962, 11.7467, 15.7316], [4.3075, 11.7467, 15.7316], [3.0086, 5.2907, 15.7295], [-0.0005, 10.554, 11.1868], [-1.425, 8.2503, 12.1937], [1.4268, 8.263, 12.1854], [0.0112, 2.0132, 12.0682], [-2.8757, 5.9965, 13.0604], [4.3055, 16.2194, 13.957], [-1.4293, 3.6838, 13.9566], [0.0013, 9.9493, 14.0563], [0.0175, 1.3772, 14.8323], [1.4412, 11.7242, 15.7298], [-1.4302, 11.6926, 15.7253], [-2.8755, 5.3069, 15.689], [5.7487, 3.7544, 16.1623], [-0.0011, 15.8242, 10.8987], [2.8624, 17.866, 11.4319], [0.0063, 23.7575, 12.7432], [-0.0026, 13.2983, 13.2063], [2.8434, 19.0285, 14.8263], [-0.0141, 21.2608, 15.1471], [-0.0758, 14.6777, 16.51], [-5.7509, 15.8241, 10.8992], [-2.8752, 17.9022, 11.3518], [2.8693, 11.2224, 12.7429], [-5.7499, 13.2969, 13.2053], [-2.8724, 19.1887, 14.694], [2.8916, 8.7254, 15.148], [-5.6783, 14.6767, 16.5095], [5.7516, 15.8268, 10.9106], [0.0132, 5.3305, 11.4319], [-2.8758, 11.2052, 12.7496], [5.7516, 13.3341, 13.1941], [0.0339, 6.4919, 14.8266], [-2.8752, 8.6894, 15.1644], [5.7519, 14.6898, 16.4449]]}}}, {"form": 2, "energy, eV": {"r²SCAN": 0.25, "PBEsol": 0.38, "RPBE": 0.23}, "in r²SCAN": {"parts": [{"part": "Al adatom", "height over the top": 0.08, "straight beneath": "Al, 2.7 down", "neighbours": {"Al": "1 at 2.68, 2 at 2.71", "La": "2 at 3.25"}}]}}, {"form": 3, "energy, eV": {"r²SCAN": 0.54, "PBEsol": 0.69, "RPBE": 0.5}, "in r²SCAN": {"parts": [{"part": "Al adatom", "height over the top": 0.92, "straight beneath": "no atom", "neighbours": {"Al": "2 at 2.66, 1 at 2.73", "La": "2 at 3.25"}}]}}, {"form": 4, "energy, eV": {"r²SCAN": 1.32, "PBEsol": 1.2, "RPBE": 1.14}, "in r²SCAN": {"parts": [{"part": "Al on La's site", "site's depth under the top": 0.0}, {"part": "La adatom", "height over the top": 0.4, "straight beneath": "no atom", "neighbours": {"Al": "1 at 3.10, 1 at 3.14, 1 at 3.16, 1 at 3.22, 1 at 3.36, 1 at 3.71", "La": "1 at 3.70, 1 at 3.80"}}], "the parts' distances from each other, from an antisite's lattice site": [2.84], "other atoms far off any site, with that distance": [["Al", 0.85]]}}, {"form": 5, "energy, eV": {"r²SCAN": 1.62, "PBEsol": 1.77, "RPBE": 1.48}, "in r²SCAN": {"parts": [{"part": "Al adatom", "height over the top": 1.01, "straight beneath": "no atom", "neighbours": {"Al": "1 at 2.49", "La": "1 at 3.12, 1 at 3.42"}, "moment": 0.38}]}}], "hops, with energies likewise": [{"hop": 1, "from form": 2, "to form": 3, "moves": ["Al goes 2.67 Å, from off the sites to Al's site", "Al goes 2.6 Å, from Al's site to off the sites"], "saddle, eV": {"r²SCAN": 0.73, "PBEsol": 1.13, "RPBE": 0.79}, "r²SCAN Vineyard prefactor from form 1, THz": 4.4}, {"hop": 2, "from form": 1, "to form": 3, "moves": ["Al goes 3.36 Å"], "saddle, eV": {"r²SCAN": 1.38, "PBEsol": 1.37, "RPBE": 1.22}}, {"hop": 3, "from form": 4, "to form": 1, "moves": ["La goes 2.91 Å, from off the sites to La's site", "Al goes 2.65 Å"], "saddle, eV": {"r²SCAN": 1.47, "PBEsol": 1.45, "RPBE": 1.29}}, {"hop": 4, "from form": 5, "to form": 1, "moves": ["Al goes 3.94 Å"], "saddle, eV": {"r²SCAN": 1.66, "PBEsol": 1.79, "RPBE": 1.52}}, {"hop": 5, "from form": 5, "to form": 2, "moves": ["Al goes 3.81 Å"], "saddle, eV": {"r²SCAN": 2.11, "PBEsol": 2.09, "RPBE": 1.91}, "r²SCAN Vineyard prefactor from form 1, THz": 56.0}], "directions": {"along [-110]": {"the hops in one period of r²SCAN's route, each in some orientation and sense": [1, 1], "limiting hop": {"r²SCAN": 1, "PBEsol": 1, "RPBE": 1}, "migration barrier, eV": {"r²SCAN": 0.73, "PBEsol": 1.13, "RPBE": 0.79, "spread": "0.39 eV, or 44% of their mean size"}, "form 1 isn't on this route, whose barrier from its own lowest form is, in eV": {"r²SCAN": 0.49, "PBEsol": 0.75, "RPBE": 0.57}, "rates": {"r²SCAN unstable mode, i THz": 1.5, "r²SCAN Vineyard prefactor from form 1, in the fixed cell, THz": 4.4, "log10 of the passages over one such saddle each way, per second, over the number of defects in the lowest form": {"100 °C": {"r²SCAN": 2.7, "PBEsol": -2.6, "RPBE": 2.0, "spread": 5.3}, "300 °C": {"r²SCAN": 6.2, "PBEsol": 2.7, "RPBE": 5.7, "spread": 3.5}, "400 °C": {"r²SCAN": 7.1, "PBEsol": 4.2, "RPBE": 6.7, "spread": 2.9}}}, "log10 of the defect's own diffusion coefficient at 300 °C, in cm²/s": {"r²SCAN": -8.6, "PBEsol": -12.1, "RPBE": -9.1}, "limiting saddle, in r²SCAN": {"moving atoms": [{"element": "Al", "off the straight line": 0.33, "neighbours": {"Al": "1 at 2.54, 1 at 2.56, 1 at 2.58"}}, {"element": "Al", "off the straight line": 0.31, "neighbours": {"Al": "1 at 2.54, 1 at 2.56, 1 at 2.58"}}], "structure": {"elements, in order": "Al33La12Al37La21", "positions": [[1.438, 22.1022, 6.5], [-4.3138, 9.5666, 6.5], [2.8759, 15.8344, 6.5], [0.0, 19.793, 7.4331], [-1.4379, 17.4838, 8.3661], [1.438, 17.4838, 8.3661], [-5.7517, 11.216, 8.3661], [2.8759, 15.1747, 9.2992], [1.438, 12.8655, 10.2322], [-1.4379, 12.8655, 10.2322], [0.0, 19.1333, 10.2322], [4.3138, 9.5666, 6.5], [-1.438, 22.1022, 6.5], [-2.8759, 15.8344, 6.5], [2.8759, 7.2574, 7.4331], [1.4379, 4.9482, 8.3661], [-4.3138, 17.4838, 8.3661], [5.7517, 11.216, 8.3661], [-2.8759, 15.1747, 9.2992], [-4.3138, 12.8655, 10.2322], [-7.1897, 12.8655, 10.2322], [2.8759, 6.5977, 10.2322], [-1.4379, 9.5666, 6.5], [1.4379, 9.5666, 6.5], [0.0, 3.2988, 6.5], [-2.8759, 7.2574, 7.4331], [4.3138, 17.4838, 8.3661], [-1.4379, 4.9482, 8.3661], [0.0, 11.216, 8.3661], [0.0, 2.6391, 9.2992], [7.1897, 12.8655, 10.2322], [4.3138, 12.8655, 10.2322], [-2.8759, 6.5977, 10.2322], [-2.8759, 12.5356, 7.1998], [0.0, 14.5149, 7.6663], [2.8759, 20.4528, 9.0659], [0.0, 22.4321, 9.5324], [0.0, 0.0, 7.1998], [-5.7517, 14.5149, 7.6663], [-2.8759, 20.4528, 9.0659], [2.8759, 9.8965, 9.5324], [2.8759, 12.5356, 7.1998], [5.7517, 14.5149, 7.6663], [0.0, 7.9172, 9.0659], [-2.8759, 9.8965, 9.5324], [-5.7764, 10.5696, 11.1845], [1.4379, 20.8192, 12.1884], [-4.3152, 8.2471, 12.1712], [2.8945, 14.5548, 12.0617], [-0.0021, 18.5543, 13.0547], [-1.4414, 16.251, 13.9407], [1.4218, 16.25, 13.9457], [-5.6834, 9.9247, 13.9707], [2.7925, 13.9985, 14.8058], [-4.1258, 11.7693, 15.6948], [-6.704, 11.5252, 15.7949], [-0.0044, 17.8769, 15.6945], [5.7701, 10.5759, 11.1566], [4.2971, 8.2356, 12.1489], [-1.416, 20.7969, 12.1571], [-2.8784, 14.5645, 12.0562], [2.8871, 6.0126, 13.0665], [1.4844, 3.7279, 13.9252], [-4.3105, 16.2379, 13.9523], [5.7064, 9.8389, 13.8319], [-2.8565, 13.9557, 14.8038], [8.3179, 12.4113, 16.6087], [3.8727, 11.8872, 15.871], [2.8888, 5.325, 15.709], [0.0044, 10.5606, 11.1769], [-1.4212, 8.2501, 12.1811], [1.4222, 8.2595, 12.1843], [-0.0152, 2.0261, 12.0254], [-2.879, 5.9959, 13.0625], [4.3233, 16.2103, 13.9403], [-1.4821, 3.7067, 13.9045], [-0.0113, 9.9701, 14.016], [0.0471, 1.6107, 14.7309], [1.2782, 11.7579, 15.6929], [-1.432, 11.7635, 15.6873], [-2.8843, 5.3, 15.7017], [6.2499, 11.0023, 16.0701], [0.0041, 15.8309, 10.8988], [2.8696, 17.8724, 11.4152], [-0.0041, 23.8121, 12.9278], [-0.0136, 13.371, 13.164], [2.8696, 19.0532, 14.8126], [-0.0145, 21.3094, 15.2071], [-0.0374, 14.7389, 16.4521], [-5.75, 15.817, 10.8985], [-2.8716, 17.8683, 11.4114], [2.8505, 11.2295, 12.7392], [-5.7329, 13.3453, 13.1907], [-2.8692, 19.0725, 14.817], [2.8703, 8.7518, 15.1656], [-5.8025, 14.6643, 16.4592], [5.7474, 15.807, 10.9026], [0.005, 5.3364, 11.404], [-2.8582, 11.2162, 12.7075], [5.7444, 13.2386, 13.3206], [0.0007, 6.5066, 14.8277], [-2.8483, 8.708, 15.1472], [5.8172, 14.6269, 16.4601]]}}}, "across [-110]": {"the hops in one period of r²SCAN's route, each in some orientation and sense": [5, 1, 2, 4], "limiting hop": {"r²SCAN": 5, "PBEsol": 5, "RPBE": 5}, "migration barrier, eV": {"r²SCAN": 2.11, "PBEsol": 2.09, "RPBE": 1.91, "spread": "0.21 eV, or 10% of their mean size"}, "rates": {"r²SCAN unstable mode, i THz": 3.2, "r²SCAN Vineyard prefactor from form 1, in the fixed cell, THz": 56.0, "log10 of the passages over one such saddle each way, per second, over the number of defects in the lowest form": {"100 °C": {"r²SCAN": -14.8, "PBEsol": -14.5, "RPBE": -12.0, "spread": 2.8}, "300 °C": {"r²SCAN": -4.8, "PBEsol": -4.6, "RPBE": -3.0, "spread": 1.8}, "400 °C": {"r²SCAN": -2.1, "PBEsol": -1.9, "RPBE": -0.5, "spread": 1.6}}}, "log10 of the defect's own diffusion coefficient at 300 °C, in cm²/s": {"r²SCAN": -18.3, "PBEsol": -18.1, "RPBE": -16.5}, "limiting saddle, in r²SCAN": {"moving atoms": [{"element": "Al", "off the straight line": 0.6, "neighbours": {"La": "1 at 3.05, 1 at 3.09", "Al": "1 at 3.36"}, "Bader charge": -0.38, "moment": 0.57}], "structure": {"elements, in order": "Al33La12Al37La21", "positions": [[1.438, 22.1022, 6.5], [-4.3138, 9.5666, 6.5], [2.8759, 15.8344, 6.5], [0.0, 19.793, 7.4331], [-1.4379, 17.4838, 8.3661], [1.438, 17.4838, 8.3661], [-5.7517, 11.216, 8.3661], [2.8759, 15.1747, 9.2992], [1.438, 12.8655, 10.2322], [-1.4379, 12.8655, 10.2322], [0.0, 19.1333, 10.2322], [4.3138, 9.5666, 6.5], [-1.438, 22.1022, 6.5], [-2.8759, 15.8344, 6.5], [2.8759, 7.2574, 7.4331], [1.4379, 4.9482, 8.3661], [-4.3138, 17.4838, 8.3661], [5.7517, 11.216, 8.3661], [-2.8759, 15.1747, 9.2992], [-4.3138, 12.8655, 10.2322], [-7.1897, 12.8655, 10.2322], [2.8759, 6.5977, 10.2322], [-1.4379, 9.5666, 6.5], [1.4379, 9.5666, 6.5], [0.0, 3.2988, 6.5], [-2.8759, 7.2574, 7.4331], [4.3138, 17.4838, 8.3661], [-1.4379, 4.9482, 8.3661], [0.0, 11.216, 8.3661], [0.0, 2.6391, 9.2992], [7.1897, 12.8655, 10.2322], [4.3138, 12.8655, 10.2322], [-2.8759, 6.5977, 10.2322], [-2.8759, 12.5356, 7.1998], [0.0, 14.5149, 7.6663], [2.8759, 20.4528, 9.0659], [0.0, 22.4321, 9.5324], [0.0, 0.0, 7.1998], [-5.7517, 14.5149, 7.6663], [-2.8759, 20.4528, 9.0659], [2.8759, 9.8965, 9.5324], [2.8759, 12.5356, 7.1998], [5.7517, 14.5149, 7.6663], [0.0, 7.9172, 9.0659], [-2.8759, 9.8965, 9.5324], [-5.7518, 10.5696, 11.1712], [1.4273, 20.826, 12.1364], [-4.3004, 8.2917, 12.1505], [2.8763, 14.533, 12.0605], [-0.0449, 18.533, 13.0434], [-1.4292, 16.2249, 13.9386], [1.4151, 16.1742, 13.9375], [-5.7644, 9.9775, 14.0266], [2.8759, 13.9047, 14.8349], [-4.3227, 11.767, 15.731], [-7.1926, 11.7589, 15.7434], [0.1185, 17.9159, 15.7121], [5.7483, 10.5508, 11.1823], [4.3219, 8.2582, 12.1839], [-1.461, 20.7983, 12.1824], [-2.8704, 14.5536, 12.0668], [2.8792, 5.9939, 13.054], [1.4486, 3.6799, 13.9368], [-4.31, 16.2218, 13.9467], [5.7322, 9.9773, 14.0483], [-2.8751, 13.9249, 14.8449], [7.1728, 11.7715, 15.7332], [4.3049, 11.7401, 15.7368], [2.8788, 5.3035, 15.6861], [-0.0065, 10.5508, 11.1903], [-1.4261, 8.2692, 12.2057], [1.4199, 8.26, 12.1873], [0.0025, 2.0125, 12.061], [-2.8214, 5.9837, 13.0177], [4.3592, 16.1552, 13.9076], [-1.4205, 3.662, 13.9155], [-0.0261, 9.9547, 14.0741], [0.0017, 1.3887, 14.8391], [1.4307, 11.7387, 15.7384], [-1.4573, 11.7313, 15.7405], [-2.8729, 5.2741, 15.646], [2.0908, 20.1884, 17.2032], [0.0011, 15.8215, 10.898], [2.8767, 17.8875, 11.4378], [-0.0006, 23.7447, 12.766], [-0.0118, 13.3155, 13.2028], [2.9308, 18.9835, 14.5269], [0.0063, 21.3021, 15.2079], [-5.7499, 15.8216, 10.8978], [-2.8761, 17.8674, 11.4172], [2.8648, 11.2091, 12.7479], [-5.7467, 13.3305, 13.1878], [-2.8739, 19.0376, 14.8295], [2.8695, 8.712, 15.1512], [-5.7527, 14.7113, 16.456], [5.7533, 15.8121, 10.8809], [0.0096, 5.3375, 11.4067], [-2.8766, 11.2236, 12.7582], [5.7616, 13.3054, 13.1838], [-0.0014, 6.5003, 14.8136], [-2.9993, 8.6907, 15.2415], [5.7476, 14.7027, 16.4464], [0.007, 14.7124, 16.4549]]}}}}, "for reference, copper's adatom on (111), calculated alike": {"migration barrier, eV": {"r²SCAN": 0.05, "PBEsol": 0.05, "RPBE": 0.05}, "activation energy, with its formation, eV": {"r²SCAN": 0.94, "PBEsol": 0.99, "RPBE": 0.75}}, "doubts": ["Some of these results are doubtful; see the notes after them."], "notes_on_the_results": {"doubts": ["The search found other magnetic states, lower by up to 0.08 eV in r²SCAN. Their energies are used, but their structures weren't relaxed again. r²SCAN tends to overstate metals' magnetism.", "In r²SCAN the Al adatom on (331) forms for under 0.15 eV, so in equilibrium this face wouldn't stay as it was cut."]}, "run_times": ["r²SCAN relaxation of the crystal, and its stresses in each functional, in the DFT code (6 atoms): 45 s on 16 vCPUs (AMD EPYC).", "r²SCAN relaxation of the clean face in the DFT code (34 atoms): 32 s on 16 vCPUs (Intel Xeon).", "r²SCAN relaxation, 9 runs (102 to 103 atoms): 45 to 239 s each on 16 vCPUs (AMD EPYC, Intel Xeon).", "r²SCAN single point, with a search for lower electronic states, in the DFT code, in which at least one calculation stopped for want of memory (102 atoms): 882 s on 16 vCPUs (Intel Xeon).", "r²SCAN single point, with a search for lower electronic states, in the DFT code, 11 runs (102 to 103 atoms): 35 to 86 s each on one H100.", "PBEsol single point, with a search for lower electronic states, in the DFT code, 11 runs (102 to 103 atoms): 15 to 25 s each on one H100.", "RPBE single point, with a search for lower electronic states, in the DFT code, 11 runs (102 to 103 atoms): 15 to 31 s each on one H100.", "r²SCAN vibrations in the DFT code (102 atoms): 106 s on one H100.", "search for forms and paths on a learned potential (103 atoms): 1,157 s on 16 vCPUs (AMD EPYC).", "r²SCAN single points on proposed structures in the DFT code, 3 runs (103 atoms): 200 to 302 s each on 16 vCPUs (Intel Xeon).", "r²SCAN climbing-image elastic band in the DFT code, 9 runs (103 atoms): 455 to 2,316 s each on 16 vCPUs (AMD EPYC, Intel Xeon).", "r²SCAN relaxation (103 atoms): 11 s on one H100.", "r²SCAN vibrations, for some of the atoms, in the DFT code, 11 runs (103 atoms): 91 to 126 s each on one H100."]}